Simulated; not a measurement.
{"formula": "Sr2PtGa4Sn2", "space_group": "I4/mmm", "property": "optical response and colour of a metal", "method": {"name": "r²SCAN", "program": "dft", "known_error": "In our tests on 21 metals, its reflectance near 633 nm missed the measured one by 4 percentage points in the median, but by 19 to 28 in copper, TiN and AuAl₂, and in an earlier test by 38 in VN."}, "notes": ["The spectrum is that of independent particles, without local fields or spin–orbit coupling. The free electrons' damping isn't calculated, but taken as 0.1 eV. The transitions between bands are smeared by 0.1 eV, and their lifetimes, which would smooth peaks and dips, are left out.", "A reflectance is a flat surface's at normal incidence, and the colour is that of its mirror reflection in daylight. They and ε are means over polarisations. The film is free-standing and has that mean ε, and the sunlight is AM1.5G. The sphere is far smaller than the wavelength, and a value for a range is a mean over photon energy. The dip is the lowest clear local minimum from 390 to 750 nm, and its place is only rough.", "The lowest plasmon is taken as the first energy at which ε₁ rises through zero with an ε₂ under 2, or under 5 if that zero is sharp. The strongest peak of energy loss can lie far higher. Over 8 eV ε₁ often grazes zero, so the plasmon can be many eV wide, and another zero could have counted. Its energy hasn't been tested against measurement."], "values": {"unscreened_plasma_energy_of_free_electrons_eV": 4.21, "least_unscreened_plasma_energy_over_polarisations_eV": 4.15, "polarisation_of_plasmon_and_onset": "none, as they are those of the mean ε", "lowest_plasmon_eV": 13.02, "interband_onset_eV": null, "reflectance_percent": {"450 nm": 61, "550 nm": 56, "633 nm": 59, "650 nm": 60}, "permittivity_at_633_nm": {"ε1": -3.3, "ε2": 24}, "dip_in_reflectance": {"wavelength_nm": 570, "reflectance_percent": 56}, "interband_ε2": {"0.5 eV": 55, "0.75 eV": 51, "1 eV": 42, "1.25 eV": 25, "1.5 eV": 25, "2 eV": 22, "3 eV": 18, "5 eV": 4.9}, "plasmonic_quality_−ε1/ε2_at_633_nm": 0.14, "colour_CIELAB": {"L*": 80, "a*": 2, "b*": -4, "C*": 4}, "sunlight_absorbed_by_an_opaque_piece_percent": 38, "daylight_through_a_10_nm_film_percent": 19, "width_of_hyperbolic_range_eV": 0.0, "absorption_of_a_small_sphere_in_water_um2_per_um3": {"400 to 700 nm": 12, "700 to 1350 nm": 4.9}, "mean_interband_ε2_from_800_to_2500_nm": 38}, "structure": {"cell": {"a": 6.622, "c": 9.442}, "sites": [["Sr", "4d", 0, 0.5, 0.25], ["Pt", "2a", 0, 0, 0], ["Ga", "8h", 0.2777, 0.2777, 0], ["Sn", "4e", 0, 0, 0.2914]], "relaxed_in": "r²SCAN", "starting_structure": "a calculated one from the Alexandria database"}, "ground_state": {"method": "r²SCAN", "program": "dft", "energy_above_hull_meV_per_atom": 134, "magnetic_order": "none"}, "notes_on_the_results": {"notes": ["The free electrons' plasma energy is 4.21 eV (4.2 across c and 4.3 along c). The mean ε₁ first rises through zero at 1.45 eV, but with an ε₂ of 25 that is too damped to count as a plasmon. The lowest zero that is sharp, or has little loss, is the plasmon at 13.02 eV.", "The mean ε₂ of the transitions between bands is already over 1 at 0.3 eV, the lowest energy that is looked at, so no onset is given. A clear window, in which it stays under 1 just above the plasmon, is looked for only where the plasmon lies under 5 eV.", "At 633 nm, depending on the polarisation, it reflects 57% across c and 62% along c, a contrast of 5 points.", "The absorption of a small sphere of it in water has no strong, clear peak between 0.5 and 5 eV, but rises to 106 μm² per μm³ by 5 eV. The sphere's plasmon needs ε₁ near −3.5 and a small ε₂.", "From 1.70 eV to 1.81 eV, ε₁ is negative for one polarisation and positive for another, and that is the widest of several such stretches. But to count as hyperbolic it has to be larger in size than ε₂ in both, and no such range is 0.05 eV wide. Within that stretch it comes nearest at 1.77 eV, where ε is −1.8 + 27i across c and 2.1 + 31i along c."]}, "run_times": {"this_property": ["r²SCAN single point with independent-particle optics (9 atoms, 7×7×7 k-mesh, 134 bands, k·p interpolation between the k-points): 1.8 min on 4 vCPUs (AMD EPYC)."]}}